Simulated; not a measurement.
{"formula": "Y2Sc4C3S3", "space_group": "C2/c", "property": "Bader charges", "method": {"name": "r²SCAN, with Bader's analysis of the density", "program": "our DFT code", "known_error": "In our tests on over 100 crystals, our DFT code's and VASP's mean charges of an element differed by 0.01 e in the median, and by about 0.3 e at most, in perchlorates, where our DFT code's match a calculation with all the electrons."}, "notes": ["A Bader charge is not an oxidation state: in a salt it's usually smaller, and in an alloy it also counts how the atoms share the space.", "Our own script averages the atoms' charges, and gives any maximum of the density on a bond between two like atoms of a non-metal or metalloid to those atoms."], "caution": "The crystal's structure or ground state is in some doubt; see the notes after the results.", "values": {"mean_charges_e": {"Y": 1.87, "Sc": 1.78, "C": -2.21, "S": -1.41}, "mean_basin_volumes_Å3": {"Y": 13.6, "Sc": 10.1, "C": 19.2, "S": 24.9}}, "structure": {"cell": {"a": 10.617, "b": 6.127, "c": 12.784, "beta": 105.97}, "sites": [["Y", "8f", 0.0476, 0.0831, 0.8923], ["Sc", "8f", 0.1171, 0.4187, 0.1001], ["Sc", "8f", 0.2156, 0.4165, 0.3999], ["C", "4c", 0.25, 0.25, 0], ["C", "8f", 0.0875, 0.2625, 0.5], ["S", "4e", 0, 0.5669, 0.25], ["S", "8f", 0.1751, 0.0922, 0.2498]], "relaxed_in": "r²SCAN", "starting_structure": "a calculated one from the Open Quantum Materials Database"}, "ground_state": {"method": "r²SCAN", "program": "our DFT code", "energy_above_hull_meV_per_atom": 47, "magnetic_order": "none"}, "notes_on_the_results": {"notes": ["The remaining notes are on the crystal's structure and ground state.", "In r²SCAN, a gap as narrow as this crystal's is often half the real one, or less."]}, "run_times": {"this_property": ["Our DFT code, r²SCAN single point with Bader charges (24 atoms, 108 k-points): 14 s on 16 vCPUs (AMD EPYC)."]}}